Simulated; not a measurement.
{"formula": "LiZnInCl6", "space_group": "P-31c", "property": "relaxed structure and formation energy", "method": {"name": "r²SCAN", "program": "dft", "known_error": "On oxides and halides in our tests, it missed measured formation enthalpies by 0.07 eV per atom and volumes by 1% on average. Its competing phases and elements may have used any of our builds. Put on one zero, their energies agreed within 0.13 meV per atom in nine of ten, but about one magnetic run in fifty ended in another state."}, "notes": ["A learned potential took the relaxation's first steps, and DFT finished it. No distortion of lower symmetry was looked for, except any that an order of spins or orbitals brings, so the crystal may be unstable against one.", "The hull is built from a list of measured and predicted phases of these elements, in the same method. Most of those were relaxed by a learned potential and then loosely by DFT, which in a few left the potential's cell as it was.", "The formation energy is relative to bcc Li, hcp Zn, tetragonal In and Cl₂ molecules.", "Our list of phases has no other structure of this formula, so none was compared.", "The gap of a halide in r²SCAN is typically 25 to 35% too narrow, by our tests."], "structure": {"cell": {"a": 6.303, "c": 11.689}, "sites": [["Li", "2b", 0, 0, 0], ["Zn", "2c", "1/3", "2/3", 0.25], ["In", "2d", "2/3", "1/3", 0.25], ["Cl", "12i", 0.0081, 0.3511, 0.1294]], "relaxed_in": "r²SCAN", "before_relaxation": {"source": "a calculated one from the Alexandria database", "space_group": "P-31c", "cell": {"a": 6.386, "c": 11.826}, "sites": [["Li", "2b", 0, 0, 0], ["Zn", "2c", "1/3", "2/3", 0.25], ["In", "2d", "2/3", "1/3", 0.25], ["Cl", "12i", 0.0076, 0.3519, 0.1299]]}}, "values": {"formation_energy_eV_per_atom": -1.513, "energy_above_hull_meV_per_atom": 31, "cohesive_energy_eV_per_atom": 2.98, "band_gap_eV": 4.18, "gap_is_direct": true, "least_direct_gap_eV": 4.18, "density_g_per_cm3": 3.3, "volume_Å3_per_atom": 22.34, "magnetic_order": "none", "dimensions_of_bonding": 3, "is_polar": false, "nearest_neighbours_Å": {"Zn–Cl": 2.46, "In–Cl": 2.53, "Li–Cl": 2.66}, "neighbours": {"Li": "6 Cl at 2.66 Å [LiCl₆ octahedron]", "Zn": "6 Cl at 2.46 Å [ZnCl₆ octahedron]", "In": "6 Cl at 2.53 Å [InCl₆ octahedron, angles 85 to 92°]", "Cl": "1 Zn at 2.46 Å, 1 In at 2.53 Å and 1 Li at 2.66 Å"}, "shortest_distances_of_other_pairs_Å": {"Zn–In": 3.64}, "lowest_mixture_of_other_formulas": [{"formula": "InCl3", "space_group": "C2/m", "share_of_atoms": 0.444, "formation_energy_eV_per_atom": -1.399, "structure_is_by_analogy": true}, {"formula": "Li2ZnCl4", "space_group": "Fd-3m", "share_of_atoms": 0.389, "formation_energy_eV_per_atom": -1.779, "structure_is_from": "the Materials Project"}, {"formula": "ZnCl2", "space_group": "I-42d", "share_of_atoms": 0.167, "formation_energy_eV_per_atom": -1.381, "structure_is_from": "the Materials Project"}], "energy_above_that_mixture_meV_per_atom": 31}, "notes_on_the_results": {"notes": ["Through its 6 Cl, Li shares corners with 6 Zn and 6 In. Through its 6 Cl, Zn shares edges with 3 In, and corners with 6 Li. Through its 6 Cl, In shares edges with 3 Zn, and corners with 6 Li.", "No moments survive from a start with parallel spins.", "The band gap is direct, at Γ."]}, "run_times": {"relaxation_and_ground_state": ["The learned potential PET-MAD, first guess at the structure, which DFT may not use (18 atoms): 10 s on 4 vCPUs (Intel Xeon).", "r²SCAN single point, 2 runs (18 atoms): 20 s (32 k-points, spin-polarised) and 25 s (144 k-points) on 4 vCPUs (Intel Xeon).", "r²SCAN relaxation (18 atoms, 32 k-points, 4 steps): 18 s on 4 vCPUs (Intel Xeon).", "r²SCAN single point with band energies (18 atoms, 32 k-points, bands at 38 k-points): 13 s on 16 vCPUs (Intel Xeon).", "r²SCAN single point with band energies (18 atoms, 32 k-points, bands at 16 k-points): 19 s on 4 vCPUs (Intel Xeon).", "Together these used 9.6 vCPU-minutes."]}}